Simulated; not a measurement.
{"material": "amorphous C₆₃Si₁₆H₁₄N₇ at 2.438 g/cm³", "family": "covalent amorphous films", "design": {"base": "C", "second": "N", "second_percent": 7, "third": "H", "third_percent": 14, "fourth": "Si", "fourth_percent": 16, "packing": 85}, "nominal_atomic_percent": {"C": 63.0, "H": 14.0, "N": 7.0, "Si": 16.0}, "method": "One cell of this glass, which learned potentials quenched from the melt and DFT then relaxed. One cell's values scatter about the glass's. Springs hindered gas molecules from forming while it was hot, and where there is Si they also hinder any O from bonding to C or H. The density is an input. So fast a quench leaves far more dangling bonds than a real film has, and the composition may really crystallise or unmix. VASP then calculated the cells in r²SCAN+rVV10 at one k-point, without spin. A learned potential proposes how the ions follow a strain or a field, and directions in which it slides are pinned. That can leave one cell's modulus a fifth too high. The moduli are Voigt's averages, an upper bound. Neighbours are counted within 0.4 Å of the sum of their covalent radii but not across four-membered rings, and their means are over the atoms other than hydrogen. The mean bond length averages each kind of bond's median, and leaves out bonds to hydrogen. The formation energy is from the elements' crystals and molecules, with no correction. The electrons' responses are plain r²SCAN's. The spectrum is of independent electrons on a finer mesh, with the empty bands raised by HSE06's shift. The index is at 633 nm, from ε∞ in a finite field, with that spectrum's dispersion.", "check_against_measurements": {"summary": "Against measurements on deposited films, at their measured densities, this method's mean error, and its root-mean-square error in a change, were: Young's modulus 15% high and 31% (9 cases, and 4 with no value); index 31% high and 76% (10 cases, and 7 with no value); dielectric constant κ 4% low and 23% (13 cases, and 1 with no value). Over amorphous materials of all sorts, they were 1% high and 2% for 50 bond lengths, and 1% high and 13% for 53 coordination numbers. The index did no better than predicting no change. No formation energy or thermal conductivity was compared.", "properties": {"Young's modulus": {"bar": "missed, with an error in a change of 31%, against a bar of 22% and 143% for predicting no change", "least_change_taken_as_resolved": "37%"}, "dielectric constant κ": {"bar": "missed, with an error in a change of 23%, against a bar of 15% and 40% for predicting no change", "least_change_taken_as_resolved": "27%"}, "mean bond length": {"bar": "missed, with an error in a change of 2.7% among films, against a bar of 2% and 22% for predicting no change", "least_change_taken_as_resolved": "4%"}, "mean coordination number": {"bar": "missed, with an error in a change of 13% (15% among films), against a bar of 10% and 69% for predicting no change", "least_change_taken_as_resolved": "17%"}}, "failed": {"refractive index": "an error in a change of 76%, against a bar of 3.5% and 18% for predicting no change"}}, "atoms_in_the_cell": {"C": 71, "H": 16, "N": 8, "Si": 18}, "density_g_per_cm3": 2.438, "youngs_modulus_gpa": 206.076, "mean_coordination": 3.443, "mean_bond_length_angstrom": 1.618, "formation_energy_ev_per_atom": 0.228, "pressure_gpa": 6.207, "bulk_modulus_gpa": 148.458, "shear_modulus_gpa": 81.219, "failures": [], "structure_from_the_learned_potential": {"cubic_cell_side_angstrom": 10.041, "positions_angstrom": {"C": [[8.081, 4.218, 3.848], [0.877, 0.568, 4.926], [9.402, 6.291, 3.211], [8.493, 8.812, 0.048], [4.377, 1.2, 1.465], [2.098, 4.131, 9.028], [6.656, 4.022, 4.173], [4.006, 8.91, 3.393], [5.322, 2.545, 3.07], [0.486, 0.326, 8.602], [1.495, 3.148, 3.612], [3.562, 0.645, 8.803], [6.066, 2.663, 4.23], [0.854, 5.864, 7.119], [9.128, 3.594, 4.564], [2.283, 3.489, 4.641], [6.015, 9.505, 0.956], [9.28, 5.198, 0.627], [1.988, 0.824, 6.003], [3.641, 8.925, 1.87], [2.594, 8.297, 7.471], [2.216, 2.767, 9.468], [2.289, 0.239, 4.628], [6.899, 6.723, 4.544], [9.306, 7.307, 4.151], [6.271, 9.046, 5.397], [0.896, 2.58, 1.502], [2.775, 5.791, 2.821], [1.617, 3.511, 2.276], [6.368, 1.519, 4.97], [4.766, 7.659, 3.77], [5.043, 3.506, 0.826], [2.701, 8.856, 4.306], [7.404, 8.12, 9.568], [8.254, 5.408, 2.907], [1.138, 2.191, 0.156], [8.258, 4.979, 1.499], [4.201, 9.639, 9.574], [2.584, 4.61, 1.902], [5.786, 0.245, 4.656], [0.316, 8.245, 4.315], [8.484, 0.907, 6.128], [8.057, 7.591, 4.699], [5.91, 4.821, 3.025], [0.387, 1.07, 9.907], [8.745, 9.747, 5.405], [0.425, 5.765, 1.105], [9.983, 1.653, 2.082], [8.392, 9.903, 0.935], [7.555, 7.232, 8.371], [4.849, 0.154, 3.656], [10.033, 9.452, 4.969], [6.903, 6.072, 3.061], [3.467, 2.033, 9.457], [4.937, 8.492, 9.171], [0.486, 6.263, 2.405], [7.331, 1.643, 6.032], [2.234, 5.816, 6.518], [1.74, 6.717, 3.023], [9.116, 4.591, 9.322], [4.74, 1.31, 2.787], [7.111, 0.162, 1.439], [1.622, 7.924, 3.825], [6.137, 8.528, 9.977], [5.504, 3.642, 2.139], [7.739, 8.823, 5.206], [4.515, 9.866, 0.99], [4.352, 2.271, 0.582], [4.55, 7.1, 5.359], [5.768, 7.743, 4.823], [9.537, 0.798, 1.032]], "H": [[3.685, 7.92, 1.46], [9.972, 4.273, 4.654], [1.031, 8.782, 0.588], [7.334, 4.54, 1.16], [2.78, 0.95, 3.981], [0.06, 6.269, 6.482], [8.8, 3.297, 5.542], [6.008, 9.125, 6.462], [7.007, 1.023, 2.083], [4.005, 5.123, 5.709], [3.217, 4.0, 4.467], [6.679, 7.394, 7.731], [6.729, 6.844, 2.314], [8.431, 7.522, 7.783], [2.612, 9.265, 1.743], [3.533, 4.114, 1.793]], "N": [[2.533, 6.779, 9.565], [5.793, 2.973, 8.291], [4.783, 5.638, 5.293], [4.581, 5.561, 8.304], [7.381, 4.64, 6.967], [8.341, 2.2, 8.378], [3.542, 3.167, 6.9], [0.56, 2.892, 7.101]], "Si": [[2.866, 7.563, 5.867], [3.217, 4.721, 7.647], [0.466, 4.333, 8.107], [0.101, 2.007, 3.874], [8.453, 2.846, 9.961], [4.42, 2.126, 7.892], [2.058, 2.649, 6.198], [2.015, 5.392, 0.332], [5.597, 4.448, 9.266], [7.196, 2.898, 7.361], [7.602, 5.374, 8.587], [0.133, 8.727, 9.452], [3.869, 7.207, 8.564], [9.596, 1.501, 7.5], [2.156, 0.006, 7.69], [1.341, 7.229, 8.339], [6.567, 5.205, 5.584], [4.436, 5.894, 3.463]]}}, "structure_relaxed_by_dft": {"cubic_cell_side_angstrom": 10.041, "positions_angstrom": {"C": [[8.105, 4.237, 3.833], [0.884, 0.576, 4.925], [9.396, 6.326, 3.207], [8.502, 8.778, 0.042], [4.364, 1.201, 1.479], [2.056, 4.149, 9.005], [6.687, 4.012, 4.161], [4.024, 8.914, 3.405], [5.334, 2.543, 3.084], [0.501, 0.294, 8.633], [1.55, 3.125, 3.59], [3.501, 0.643, 8.838], [6.096, 2.654, 4.235], [0.836, 5.881, 7.049], [9.163, 3.619, 4.528], [2.353, 3.458, 4.609], [6.028, 9.488, 0.981], [9.254, 5.292, 0.599], [1.993, 0.827, 6.014], [3.65, 8.915, 1.884], [2.586, 8.29, 7.442], [2.158, 2.804, 9.48], [2.305, 0.236, 4.642], [6.901, 6.733, 4.559], [9.31, 7.311, 4.171], [6.273, 9.05, 5.431], [0.832, 2.61, 1.493], [2.772, 5.801, 2.817], [1.609, 3.504, 2.261], [6.385, 1.521, 4.997], [4.771, 7.656, 3.794], [5.004, 3.523, 0.849], [2.729, 8.848, 4.341], [7.396, 8.12, 9.542], [8.243, 5.446, 2.904], [1.026, 2.243, 0.124], [8.254, 4.989, 1.492], [4.2, 9.656, 9.581], [2.536, 4.635, 1.87], [5.793, 0.246, 4.681], [0.326, 8.263, 4.312], [8.495, 0.9, 6.169], [8.059, 7.599, 4.719], [5.918, 4.823, 3.044], [0.401, 1.009, 9.948], [8.761, 9.743, 5.444], [0.391, 5.879, 1.058], [9.985, 1.616, 2.093], [8.423, 9.836, 0.974], [7.527, 7.248, 8.332], [4.873, 0.15, 3.664], [0.002, 9.459, 4.987], [6.889, 6.087, 3.074], [3.426, 2.044, 9.47], [4.917, 8.504, 9.184], [0.478, 6.311, 2.392], [7.338, 1.642, 6.077], [2.244, 5.782, 6.424], [1.737, 6.741, 3.01], [9.102, 4.667, 9.288], [4.757, 1.307, 2.8], [7.141, 0.093, 1.506], [1.617, 7.95, 3.807], [6.136, 8.532, 9.98], [5.49, 3.654, 2.153], [7.743, 8.819, 5.243], [4.522, 9.868, 1.002], [4.299, 2.279, 0.606], [4.562, 7.068, 5.376], [5.769, 7.737, 4.856], [9.595, 0.7, 1.083]], "H": [[3.707, 7.902, 1.486], [10.001, 4.312, 4.622], [1.047, 8.696, 0.57], [7.335, 4.536, 1.168], [2.792, 0.946, 3.984], [0.028, 6.195, 6.371], [8.839, 3.28, 5.505], [6.004, 9.145, 6.498], [7.045, 0.918, 2.203], [3.994, 5.081, 5.668], [3.328, 3.885, 4.409], [6.652, 7.414, 7.686], [6.703, 6.867, 2.329], [8.41, 7.52, 7.739], [2.61, 9.239, 1.761], [3.484, 4.14, 1.718]], "N": [[2.505, 6.778, 9.489], [5.805, 2.975, 8.355], [4.798, 5.609, 5.318], [4.575, 5.582, 8.297], [7.377, 4.62, 6.974], [8.374, 2.206, 8.445], [3.558, 3.174, 6.905], [0.567, 2.897, 7.086]], "Si": [[2.87, 7.538, 5.842], [3.198, 4.742, 7.622], [0.44, 4.378, 8.056], [0.119, 1.993, 3.874], [8.668, 2.916, 9.993], [4.404, 2.157, 7.954], [2.076, 2.658, 6.192], [1.976, 5.431, 0.31], [5.562, 4.479, 9.287], [7.207, 2.883, 7.417], [7.574, 5.401, 8.566], [0.141, 8.672, 9.441], [3.849, 7.224, 8.514], [9.62, 1.498, 7.529], [2.147, 10.037, 7.698], [1.302, 7.222, 8.252], [6.559, 5.198, 5.596], [4.424, 5.891, 3.475]]}}, "run_times": ["melt and quenches on learned NEPs in LAMMPS, and an anneal on PET-MAD-S 1.6, 6 runs (109 to 114 atoms): 6,847 to 7,108 s each on 4 vCPUs (AMD EPYC).", "r²SCAN+rVV10 relaxation in VASP, 4 runs (109 to 113 atoms): 356 to 816 s each on 16 vCPUs (AMD EPYC).", "a step, with no result, 2 runs: 33 to 3,950 s each on 16 vCPUs (AMD EPYC, Intel Xeon).", "r²SCAN+rVV10 elastic constants in VASP, 4 runs (109 to 113 atoms): 471 to 739 s each on 16 vCPUs (AMD EPYC, Intel Xeon).", "HSE06 levels in VASP, 2 runs (109 to 113 atoms): 103 to 107 s each on 16 vCPUs (AMD EPYC, Intel Xeon).", "r²SCAN optical spectrum in VASP, 2 runs (109 to 113 atoms): 267 to 478 s each on 16 vCPUs (AMD EPYC, Intel Xeon)."]}